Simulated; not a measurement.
{"material": "amorphous Mg₀.₇Ba₀.₃O₁ on GaN", "family": "amorphous insulators on GaN and silicon carbide", "design": {"channel": "GaN", "host": "Mg", "guest": "Ba", "share": 0.3, "nitrogen": 0}, "what": "one cell of amorphous Mg₀.₇Ba₀.₃O₁", "formula": "Ba17Mg40O57", "method": "Quenched from the melt with the learned potential PET-MAD, which also gave the vibrations, and relaxed with its cell in r²SCAN (our DFT code). The gap with vibrations is from one snapshot, so its difference from the gap at rest is noisy. A gap is at Γ. It passes over one filled level for every 20 anions, and up to as many empty ones that are spread over fewer than ten atoms. The optical permittivity is from r²SCAN in VASP.", "check_against_measurements": {"summary": "Barriers for holes were compared with 18 photoemission values from three groups, mostly of simple oxides on GaN. A change of insulator within one group's values was 0.63 eV off, against 1.03 eV for predicting no change, but among the metal oxides alone it was hardly better than predicting no change. Barriers for electrons failed the same check (1.6 eV off, no better than no change), and oxynitrides, the interface's own dipole and the other properties are unchecked.", "properties": {"barrier for holes": {"bar": "missed, with an error in a change of 0.63 eV, where 0.5 was allowed and predicting no change gives 1.03", "least_change_taken_as_resolved": "0.65 eV"}}, "failed": {"barrier for electrons": "an error in a change of 1.63 eV, against a bar of 0.50 and 1.60 for predicting no change"}}, "known_limit": "Against 12 measured cases on GaN and SiC, ten of this method's conduction edges were within about 0.8 eV, as often high as low. MgO's was about 3 eV too low, and that of an oxide of Al and Ti 1.5 eV too high. So a change in the barrier for electrons between insulators was no better than predicting none.", "caveats": ["By our own rule, a cell is partly crystallised if its cations' strongest Bragg peak is over half a perfect crystal's. Glassy ones have 0.15 to 0.4 of it, and some lie between.", "The hybrid's gaps of these glasses can miss those of real films by about 2 eV either way. Silica's is 9.9 eV against a measured 8.9 (Afanas'ev and Stesmans, 2000), and MgO's barriers on GaN are 2.3 eV for holes and 0.1 for electrons, against a measured 1.2 and 2.8 (Supardan and colleagues, 2019)."], "quench_ps": 13.8, "partly_crystallised": false, "density_g_cm3": 3.932, "optical_permittivity_zz": 3.144, "gap_ev": {"r2scan": 3.075, "hse06": 3.966, "dielectric_dependent_pbe0": 5.275, "dielectric_dependent_pbe0_with_vibrations": 4.947}, "cations": {"Ba": {"anions_around": 5.118, "median_bond_angstrom": 2.701}, "Mg": {"anions_around": 4.175, "median_bond_angstrom": 1.99}}, "largest_force_left_ev_angstrom": 0.031, "structure_from_learned_potential": {"lattice_angstrom": [[12.124, 0.0, 0.0], [0.0, 12.124, 0.0], [0.0, 0.0, 12.124]], "sites_fractional": [["O", 0.1845, 0.4405, 0.64], ["O", 0.6245, 0.8915, 0.546], ["Mg", 0.8114, 0.3358, 0.1347], ["Mg", 0.3976, 0.6353, 0.3677], ["Ba", 0.9901, 0.8106, 0.7501], ["O", 0.6334, 0.3855, 0.7885], ["O", 0.6419, 0.6674, 0.8557], ["Mg", 0.1863, 0.4527, 0.2746], ["Ba", 0.1011, 0.7661, 0.4667], ["O", 0.2168, 0.7367, 0.6443], ["Ba", 0.7839, 0.5252, 0.8575], ["O", 0.1379, 0.9786, 0.7336], ["Mg", 0.5077, 0.4001, 0.3817], ["Ba", 0.0994, 0.1894, 0.077], ["Ba", 0.9618, 0.1119, 0.7991], ["Ba", 0.734, 0.0036, 0.0142], ["Mg", 0.8301, 0.1422, 0.2901], ["O", 0.8594, 0.2788, 0.382], ["Ba", 0.7662, 0.2621, 0.6128], ["O", 0.2559, 0.2017, 0.6884], ["O", 0.393, 0.5365, 0.6282], ["O", 0.3675, 0.9683, 0.6364], ["Mg", 0.5108, 0.8988, 0.6662], ["Mg", 0.7022, 0.0378, 0.7348], ["O", 0.9665, 0.3472, 0.1192], ["O", 0.5317, 0.0531, 0.1339], ["Mg", 0.6638, 0.2581, 0.3255], ["Ba", 0.4564, 0.2646, 0.6426], ["O", 0.6605, 0.6238, 0.1408], ["Mg", 0.3076, 0.4686, 0.7512], ["O", 0.2646, 0.1014, 0.9451], ["O", 0.3795, 0.6785, 0.2189], ["Mg", 0.5929, 0.0058, 0.2743], ["O", 0.3685, 0.3497, 0.8342], ["Mg", 0.6671, 0.5941, 0.3017], ["Mg", 0.9175, 0.8148, 0.0069], ["Mg", 0.571, 0.6381, 0.0046], ["O", 0.6076, 0.916, 0.7957], ["O", 0.1765, 0.2887, 0.2471], ["O", 0.5005, 0.4901, 0.0342], ["O", 0.5388, 0.5607, 0.3926], ["O", 0.897, 0.8821, 0.4376], ["Mg", 0.5718, 0.2087, 0.1276], ["Ba", 0.4053, 0.8569, 0.1292], ["Mg", 0.2688, 0.8669, 0.7228], ["O", 0.0318, 0.4538, 0.3248], ["Mg", 0.174, 0.979, 0.8971], ["O", 0.2387, 0.8337, 0.8799], ["O", 0.207, 0.8179, 0.1298], ["Mg", 0.1365, 0.7851, 0.9946], ["Mg", 0.3198, 0.6986, 0.8536], ["Mg", 0.8082, 0.8099, 0.3255], ["Mg", 0.3498, 0.9316, 0.4772], ["O", 0.2591, 0.5525, 0.3906], ["Mg", 0.7743, 0.4197, 0.4105], ["O", 0.0434, 0.9317, 0.9871], ["Mg", 0.8523, 0.6405, 0.5431], ["O", 0.8042, 0.4845, 0.5581], ["Mg", 0.5006, 0.3831, 0.9139], ["Ba", 0.9938, 0.0759, 0.4857], ["Ba", 0.3361, 0.1887, 0.3267], ["O", 0.4209, 0.6931, 0.9738], ["Ba", 0.0998, 0.4798, 0.9742], ["O", 0.4774, 0.9896, 0.3923], ["O", 0.7954, 0.6555, 0.3819], ["O", 0.0683, 0.7145, 0.2794], ["O", 0.7321, 0.3957, 0.0098], ["O", 0.9841, 0.1218, 0.2598], ["O", 0.9938, 0.2373, 0.6314], ["O", 0.5486, 0.2384, 0.9725], ["Mg", 0.1443, 0.5982, 0.6824], ["O", 0.2191, 0.5363, 0.1335], ["Mg", 0.1264, 0.2968, 0.699], ["Mg", 0.6027, 0.0458, 0.4942], ["Mg", 0.6874, 0.2768, 0.9019], ["Mg", 0.2119, 0.6802, 0.2148], ["O", 0.5232, 0.2997, 0.2509], ["O", 0.8422, 0.8276, 0.1547], ["Ba", 0.6047, 0.553, 0.6133], ["Mg", 0.3734, 0.5769, 0.0908], ["O", 0.7285, 0.4373, 0.2556], ["Ba", 0.0088, 0.4283, 0.5178], ["O", 0.2198, 0.5781, 0.8264], ["Ba", 0.9308, 0.5843, 0.2041], ["O", 0.733, 0.199, 0.1717], ["O", 0.6032, 0.1175, 0.6353], ["O", 0.4265, 0.7722, 0.7417], ["Ba", 0.4644, 0.0614, 0.9246], ["Mg", 0.2323, 0.0599, 0.6272], ["O", 0.0081, 0.6855, 0.9749], ["Mg", 0.6287, 0.4585, 0.1255], ["O", 0.595, 0.8316, 0.0206], ["O", 0.834, 0.8615, 0.883], ["Mg", 0.7249, 0.7946, 0.7916], ["O", 0.6911, 0.0974, 0.369], ["O", 0.7918, 0.7439, 0.6528], ["Mg", 0.7884, 0.8826, 0.562], ["O", 0.3798, 0.3378, 0.4584], ["Mg", 0.6837, 0.7814, 0.1419], ["Mg", 0.3667, 0.6952, 0.609], ["Mg", 0.5271, 0.7886, 0.8745], ["O", 0.0054, 0.6323, 0.6064], ["Mg", 0.297, 0.4611, 0.5162], ["Mg", 0.006, 0.3011, 0.2755], ["Ba", 0.0476, 0.9157, 0.2159], ["O", 0.8403, 0.008, 0.6513], ["O", 0.7558, 0.1433, 0.8485], ["O", 0.6359, 0.3424, 0.4645], ["Mg", 0.5483, 0.8329, 0.4176], ["O", 0.1088, 0.2861, 0.8629], ["O", 0.2042, 0.0055, 0.4711], ["O", 0.4063, 0.7703, 0.4688], ["O", 0.6447, 0.8453, 0.2874], ["Mg", 0.26, 0.2308, 0.8496]]}, "structure_after_r2scan": {"lattice_angstrom": [[12.268, -0.302, 0.33], [-0.302, 12.117, -0.183], [0.33, -0.183, 12.005]], "sites_fractional": [["O", 0.1831, 0.4414, 0.6485], ["O", 0.6237, 0.8836, 0.5431], ["Mg", 0.8135, 0.3331, 0.1248], ["Mg", 0.3878, 0.6288, 0.3625], ["Ba", 0.995, 0.8102, 0.7474], ["O", 0.6319, 0.3772, 0.7834], ["O", 0.6415, 0.6648, 0.8437], ["Mg", 0.1713, 0.4601, 0.279], ["Ba", 0.129, 0.7409, 0.4628], ["O", 0.2201, 0.7349, 0.6531], ["Ba", 0.783, 0.5271, 0.8187], ["O", 0.1401, 0.9768, 0.7392], ["Mg", 0.5054, 0.3968, 0.3822], ["Ba", 0.1015, 0.1878, 0.0897], ["Ba", 0.9573, 0.1137, 0.8019], ["Ba", 0.727, 0.0055, 0.0099], ["Mg", 0.8255, 0.144, 0.2888], ["O", 0.8461, 0.2882, 0.3771], ["Ba", 0.7628, 0.2634, 0.5971], ["O", 0.2561, 0.2041, 0.684], ["O", 0.3951, 0.5397, 0.6292], ["O", 0.3706, 0.9709, 0.6382], ["Mg", 0.5139, 0.9078, 0.6712], ["Mg", 0.7023, 0.0428, 0.7338], ["O", 0.9685, 0.3386, 0.1215], ["O", 0.5361, 0.0456, 0.1294], ["Mg", 0.6683, 0.2679, 0.3265], ["Ba", 0.462, 0.2671, 0.6415], ["O", 0.6687, 0.6232, 0.1346], ["Mg", 0.3086, 0.4723, 0.7563], ["O", 0.2655, 0.1128, 0.946], ["O", 0.3702, 0.6712, 0.2147], ["Mg", 0.5938, 0.0094, 0.2736], ["O", 0.37, 0.355, 0.8335], ["Mg", 0.6601, 0.5855, 0.2935], ["Mg", 0.9207, 0.8211, 0.0092], ["Mg", 0.5747, 0.6431, 0.0018], ["O", 0.6129, 0.9165, 0.7996], ["O", 0.1619, 0.2952, 0.2718], ["O", 0.5079, 0.4906, 0.0328], ["O", 0.526, 0.5604, 0.3834], ["O", 0.8954, 0.8718, 0.436], ["Mg", 0.5728, 0.2043, 0.1318], ["Ba", 0.4135, 0.8528, 0.1315], ["Mg", 0.2729, 0.8693, 0.7275], ["O", 0.0114, 0.4661, 0.3279], ["Mg", 0.1743, 0.9866, 0.9006], ["O", 0.2477, 0.846, 0.8868], ["O", 0.2119, 0.8249, 0.1311], ["Mg", 0.1367, 0.7956, 0.9982], ["Mg", 0.3184, 0.7055, 0.8591], ["Mg", 0.8001, 0.8025, 0.3293], ["Mg", 0.3519, 0.9289, 0.4785], ["O", 0.2469, 0.5475, 0.4045], ["Mg", 0.7839, 0.4403, 0.4037], ["O", 0.0479, 0.9374, 0.9999], ["Mg", 0.8612, 0.6426, 0.5433], ["O", 0.8117, 0.4867, 0.5658], ["Mg", 0.5026, 0.3824, 0.9095], ["Ba", 0.9962, 0.0684, 0.4858], ["Ba", 0.3217, 0.1899, 0.3353], ["O", 0.4216, 0.6874, 0.9701], ["Ba", 0.0865, 0.4755, 0.9721], ["O", 0.4814, 0.9825, 0.3938], ["O", 0.7833, 0.6405, 0.3852], ["O", 0.0709, 0.7075, 0.276], ["O", 0.7543, 0.3999, 0.9952], ["O", 0.9777, 0.1186, 0.2694], ["O", 0.9939, 0.237, 0.6307], ["O", 0.5501, 0.2458, 0.9795], ["Mg", 0.1448, 0.5969, 0.694], ["O", 0.2127, 0.5283, 0.1284], ["Mg", 0.1281, 0.294, 0.6972], ["Mg", 0.6019, 0.0385, 0.4957], ["Mg", 0.6896, 0.281, 0.8983], ["Mg", 0.2092, 0.6808, 0.1968], ["O", 0.5202, 0.2797, 0.2655], ["O", 0.8484, 0.8193, 0.162], ["Ba", 0.6051, 0.5601, 0.595], ["Mg", 0.3719, 0.5675, 0.0829], ["O", 0.7241, 0.4337, 0.245], ["Ba", 0.0123, 0.427, 0.5232], ["O", 0.2198, 0.5801, 0.8347], ["Ba", 0.9271, 0.5898, 0.195], ["O", 0.7338, 0.1951, 0.1673], ["O", 0.5971, 0.1081, 0.642], ["O", 0.4279, 0.778, 0.7423], ["Ba", 0.4597, 0.07, 0.9208], ["Mg", 0.2352, 0.057, 0.6286], ["O", 0.0092, 0.6926, 0.9742], ["Mg", 0.6442, 0.4629, 0.1038], ["O", 0.6027, 0.8178, 0.02], ["O", 0.8406, 0.8656, 0.887], ["Mg", 0.7298, 0.799, 0.7965], ["O", 0.6881, 0.1036, 0.373], ["O", 0.7977, 0.746, 0.6537], ["Mg", 0.7863, 0.8793, 0.5636], ["O", 0.3776, 0.3361, 0.4664], ["Mg", 0.6914, 0.7804, 0.1397], ["Mg", 0.369, 0.696, 0.6117], ["Mg", 0.5291, 0.7822, 0.8691], ["O", 0.0096, 0.6295, 0.6145], ["Mg", 0.2969, 0.4585, 0.5225], ["Mg", 0.9926, 0.3082, 0.2816], ["Ba", 0.044, 0.9105, 0.2298], ["O", 0.8374, 0.0123, 0.6462], ["O", 0.7545, 0.1455, 0.85], ["O", 0.6342, 0.363, 0.4661], ["Mg", 0.5435, 0.8292, 0.4147], ["O", 0.107, 0.2839, 0.8634], ["O", 0.2111, 0.0012, 0.4707], ["O", 0.397, 0.7665, 0.4646], ["O", 0.6465, 0.8462, 0.2858], ["Mg", 0.2571, 0.2356, 0.8475]]}, "run_times": ["r²SCAN and HSE06 on the channel's crystal in our DFT code (4 atoms): 11 s on 16 vCPUs (Intel Xeon).", "melt, quench and vibrations of the glass with PET-MAD, 6 runs (114 atoms): 1,290 to 1,494 s each on 4 vCPUs (Intel Xeon).", "r²SCAN relaxation of the glass in our DFT code, 6 runs (114 atoms): 246 to 1,101 s each on 16 vCPUs (Intel Xeon).", "levels of the glass in our DFT code, once with HSE06 and twice with dielectric-dependent PBE0, 6 runs (114 atoms): 448 to 761 s each on 16 vCPUs (Intel Xeon).", "melt and quench of the insulator on the channel with PET-MAD, 10 runs (297 atoms): 540 to 1,644 s each on 16 vCPUs (AMD EPYC, Intel Xeon).", "r²SCAN relaxation of the stack in our DFT code, 10 runs (387 atoms): 394 to 1,120 s each on 16 vCPUs (Intel Xeon)."]}